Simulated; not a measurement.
{"formula": "NaLiHfCl6", "space_group": "P-31c", "property": "spin–orbit splittings at the band edges", "method": {"name": "r²SCAN with spin–orbit coupling", "program": "dft", "known_error": "In our tests on 11 semiconductors with no atom heavier than tellurium, r²SCAN's split-off energies were typically 5% under the measured ones (in Carrier and Wei, arXiv:cond-mat/0403409), while its gaps are usually too narrow, and its spin splittings have had only one test against measurement (Sakano et al., arXiv:1205.3005)."}, "notes": ["The bands, and so the gap, were made self-consistent with spin–orbit coupling, with no atom moved.", "The crystal has an inversion, which with time reversal keeps every level twofold, so no band's spins are split.", "Coordinates of k are in the reciprocal axes of the conventional cell.", "The remaining notes are on the crystal's structure and ground state.", "The gap of a halide in r²SCAN+rVV10 is typically 25 to 35% too narrow, by our tests."], "structure": {"cell": {"a": 6.391, "c": 11.994}, "sites": [["Na", "2b", 0, 0, 0], ["Li", "2c", "1/3", "2/3", 0.25], ["Hf", "2d", "2/3", "1/3", 0.25], ["Cl", "12i", 0.0099, 0.3615, 0.6328]], "relaxed_in": "r²SCAN+rVV10", "starting_structure": "a calculated one from the Alexandria database"}, "values": {"r²SCAN_gap_without_the_coupling_eV": 4.61, "r²SCAN_gap_with_the_coupling_eV": 4.54, "valence_top_at": "near k = (0.17, 0, 0)", "conduction_bottom_at": "near k = (0.46, 0.08, 0.33)", "valence_spin_splitting_meV": 0, "valence_spin_splitting_coefficient_α_eV_Å": 0, "conduction_spin_splitting_meV": 0, "conduction_spin_splitting_coefficient_α_eV_Å": 0}, "ground_state": {"method": "r²SCAN+rVV10", "program": "dft", "energy_above_hull_meV_per_atom": 0, "magnetic_order": "none"}, "notes_on_the_results": {"notes": ["Without the coupling, neither edge is a threefold level that lies clear of the other bands, so no split-off energy is given."]}, "run_times": {"this_property": ["r²SCAN single point, 2 runs (18 atoms): 10 s (32 k-points) and 16 s (144 k-points) on 4 vCPUs (AMD EPYC).", "r²SCAN single point with band energies, 3 runs (18 atoms, 32 k-points): from 7 s (bands at 33 k-points) to 10 s (bands at 39 k-points) on 16 vCPUs (AMD EPYC), summing to 25 s.", "r²SCAN+SOC single point with band energies (18 atoms, 32 k-points, with a search for the band edges over many further k-points): 13 s on 16 vCPUs (AMD EPYC).", "Together these used 12 vCPU-minutes."]}}